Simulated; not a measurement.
{"material": "amorphous SiO₂/largely crystalline HfO₂ with an oxide layer of 75% Be and 25% In", "family": "dipole layers between amorphous silica and largely crystalline hafnia", "design": {"dopant": "In", "codopant": "Be", "share": 75}, "added_cations_1e14_per_cm2": {"Be": 5.44, "In": 1.81}, "method": "Learned potentials made this structure. NEP89 quenched the two films, and PET-MAD relaxed them, and then, with every mass set to 25 u, melted the middle of the stack at 5000 K, held it at 3200 K for 4.5 ps, cooled it to 1400 K in 9 ps and then to 100 K, and relaxed it. r²SCAN at 500 eV (PAW, Γ point, dipole correction) then relaxed it for up to 12 steps, towards 0.12 eV/Å. Atoms tagged 0 stayed where the potentials put them, and those tagged 2 moved as one body. The undoped stacks' and crystalline oxides' values were calculated beforehand in the DFT code, with the same PAW files. A threshold shift is the vacuum step of a blank, which is the same stack with a layer of HfO₂, less this stack's.", "check_against_measurements": "This method missed its check: for six elements, differences between mean shifts were 0.32 V off, where 0.25 was allowed and predicting no change gives 0.44. That supports a large change's direction, and not its size. The other quantities are unchecked. No measured shift was compared for Be. No measured shift was compared for In.", "limits": "There is no silicon channel, gate metal or fixed charge, and the layer was put at the interface by hand. The potentials have no explicit long-range electrostatics. PET-MAD's energies favour large dipoles more than r²SCAN's do, so it probably exaggerates differences between layers. The slab's free faces can set its gap. The melt's height is fixed by an assumed volume for each oxide, which the added thickness mostly repeats.", "note": "This is one small glass. Its step scatters from glass to glass by 0.6 to 1.2 V, depending on the layer, so only the mean of many is a prediction. A state's shares are as the DFT code divides it among the atoms, and another division would give other shares.", "zero_of_the_shifts": "The blank only adds HfO₂ to HfO₂, which should shift nothing, yet its vacuum step lies 0.26 ± 0.05 V from that of the stack with no layer, for an unknown cause. So the zero of these shifts is unsure by about that much, and those from the blank were mostly more negative than the measured ones.", "threshold_shift_of_all_cells_V": {"mean": 0.143, "standard_error": 0.076, "cells": 128, "mean_from_the_stack_with_no_layer": 0.407}, "r2SCAN": {"vacuum_step_hafnia_less_silica_eV": -2.008, "slab_gap_eV": 3.831, "highest_filled_state_shares": {"O": 0.94, "Si": 0.02, "Hf": 0.01, "Be": 0.02, "In": 0.0}, "lowest_empty_state_shares": {"O": 0.49, "Si": 0.0, "Hf": 0.46, "Be": 0.01, "In": 0.04}, "threshold_shift_V": 0.4, "largest_force_left_eV_per_angstrom": 0.078, "dopants": {"Be": {"effective_coordination_number": 3.3, "oxygen_bond_angstrom": 1.605, "share_of_its_oxygens_on_Si": 0.32, "share_of_its_oxygens_on_Hf": 0.74}, "In": {"effective_coordination_number": 4.72, "oxygen_bond_angstrom": 2.112, "share_of_its_oxygens_on_Si": 0.6, "share_of_its_oxygens_on_Hf": 0.7}}, "Si_O_Si_bridges": 42, "oxygens_on_one_Si": 12, "O_O_bonds": 0}, "structure_from_the_learned_potentials": {"cell_angstrom": [10.5, 10.5, 28.0], "elements": "O O O Si O Si O Si O O O Si Si O Si O Si O O Si O O O Si Si O O O Si Si O Si O Si O Si O Si O Si O O Si O Si O O O O Si O O O O O O O O O O Si O Si O Si O O O O O Si O Hf Hf O Hf O O O O O O Hf O Hf Hf O Hf O Hf O O O O O Hf Hf Hf O O Hf O Hf O O O O Hf Hf O O O Hf O O O Hf O O Hf O O O Hf O O O O O O Hf O Hf O O O Hf O O Hf O O Hf O O Be O O O Be O O In In Be O Be O O Be Be", "tags": "11101001101000111110100100000011100101010110010010110101001111001000111022211212212212111122111211121212112121212212112221222121211121221212122111111111111111111", "positions_angstrom": [[2.46, 5.908, 10.037], [4.687, 3.251, 10.944], [4.381, 0.764, 9.939], [3.048, 6.274, 8.562], [6.598, 4.764, 12.069], [3.704, 4.766, 6.097], [3.866, 1.414, 7.607], [3.627, 2.027, 10.701], [1.029, 10.264, 12.632], [5.513, 8.206, 5.482], [6.492, 0.868, 12.233], [8.765, 9.824, 6.415], [5.03, 0.634, 8.424], [2.208, 0.648, 5.658], [1.512, 8.999, 11.602], [8.598, 6.438, 14.696], [5.638, 7.102, 9.137], [2.409, 0.583, 14.624], [8.233, 1.458, 10.05], [8.962, 6.721, 6.606], [9.428, 8.68, 13.958], [8.94, 5.704, 7.886], [10.147, 10.12, 5.57], [2.603, 6.275, 11.63], [7.987, 1.631, 8.401], [7.657, 6.452, 5.635], [0.04, 3.918, 9.043], [5.44, 9.821, 7.532], [5.764, 9.775, 5.925], [8.961, 4.293, 8.682], [2.911, 1.548, 12.111], [1.83, 1.138, 13.274], [0.324, 1.247, 9.177], [3.611, 1.467, 6.007], [2.461, 5.691, 5.494], [8.138, 5.028, 11.643], [8.666, 0.412, 7.604], [10.063, 2.908, 12.609], [1.766, 6.825, 7.74], [0.516, 10.126, 9.127], [6.324, 6.992, 7.679], [8.249, 4.464, 10.125], [5.184, 4.774, 11.207], [6.371, 1.542, 8.474], [6.106, 6.777, 6.074], [0.686, 2.295, 13.634], [8.414, 3.063, 7.752], [5.112, 5.533, 5.671], [1.696, 9.711, 10.184], [1.471, 6.856, 6.132], [6.482, 8.105, 10.047], [9.758, 9.203, 9.375], [4.819, 0.511, 5.33], [4.041, 5.598, 12.019], [8.879, 8.308, 7.011], [8.701, 10.014, 11.809], [3.632, 4.993, 7.717], [3.628, 3.132, 5.684], [0.097, 8.216, 11.865], [0.377, 2.847, 11.258], [2.35, 6.098, 15.263], [6.923, 10.116, 14.732], [1.202, 9.896, 6.077], [1.726, 8.403, 5.597], [7.946, 0.97, 11.605], [1.096, 9.805, 7.681], [4.09, 7.516, 8.76], [7.354, 10.024, 5.598], [8.787, 1.95, 12.603], [2.445, 2.668, 9.754], [0.828, 2.677, 9.741], [10.402, 6.494, 5.864], [4.249, 9.426, 22.236], [9.506, 9.421, 22.248], [5.396, 0.673, 22.67], [5.53, 0.536, 16.375], [1.128, 7.165, 14.781], [0.47, 2.421, 20.851], [2.702, 7.938, 11.851], [5.721, 5.924, 20.851], [5.392, 4.175, 22.665], [1.458, 9.84, 16.937], [4.245, 5.922, 22.235], [8.252, 2.421, 20.665], [8.227, 9.547, 18.51], [1.587, 0.673, 21.133], [9.136, 8.605, 16.887], [5.921, 3.992, 17.003], [2.125, 4.312, 18.846], [8.643, 5.576, 18.631], [0.473, 9.422, 20.853], [8.247, 5.924, 20.664], [7.432, 5.867, 17.111], [6.695, 9.333, 17.178], [4.358, 7.944, 18.633], [1.582, 7.671, 21.129], [5.945, 7.362, 17.509], [8.246, 2.26, 18.518], [6.047, 7.388, 15.477], [2.956, 0.677, 22.608], [2.867, 2.374, 18.413], [0.149, 7.667, 22.663], [0.256, 4.054, 16.842], [5.392, 7.673, 22.666], [6.287, 4.791, 15.219], [3.908, 9.708, 16.409], [8.21, 0.673, 22.626], [10.148, 6.735, 13.352], [4.246, 2.422, 22.238], [1.756, 7.782, 18.998], [2.995, 5.919, 20.646], [4.865, 5.61, 17.807], [1.583, 4.171, 21.131], [3.001, 9.433, 20.648], [7.066, 4.062, 18.942], [5.727, 9.426, 20.856], [3.072, 6.172, 18.572], [7.397, 7.609, 19.012], [2.952, 4.174, 22.604], [9.504, 2.418, 22.248], [0.467, 5.92, 20.848], [9.017, 4.06, 15.993], [8.207, 7.673, 22.621], [6.837, 4.173, 21.147], [0.149, 4.17, 22.665], [6.877, 2.155, 17.023], [2.999, 2.42, 20.647], [4.196, 3.084, 17.137], [2.953, 7.675, 22.598], [1.721, 0.618, 19.049], [3.106, 9.578, 18.393], [9.329, 4.426, 12.694], [9.501, 5.919, 22.247], [1.164, 2.207, 17.241], [8.206, 4.172, 22.621], [8.256, 9.43, 20.665], [7.872, 8.451, 15.237], [0.153, 0.67, 22.668], [10.326, 6.023, 17.628], [6.841, 0.674, 21.15], [7.134, 0.633, 19.105], [5.726, 2.423, 20.857], [6.836, 7.674, 21.148], [3.821, 6.037, 14.691], [9.562, 0.65, 18.141], [2.569, 10.189, 15.781], [5.524, 5.612, 9.842], [1.563, 4.708, 15.508], [8.602, 6.588, 11.737], [9.883, 9.504, 12.727], [4.222, 0.766, 18.33], [5.231, 1.379, 14.724], [8.415, 8.342, 10.541], [0.597, 7.861, 16.878], [7.961, 5.231, 15.532], [1.312, 5.812, 12.48], [0.665, 0.726, 17.771], [2.477, 6.79, 16.768], [9.633, 3.781, 18.658], [5.338, 6.041, 14.917], [6.196, 0.677, 13.739]]}, "structure_after_r2SCAN": {"cell_angstrom": [10.5, 10.5, 28.0], "elements": "O O O Si O Si O Si O O O Si Si O Si O Si O O Si O O O Si Si O O O Si Si O Si O Si O Si O Si O Si O O Si O Si O O O O Si O O O O O O O O O O Si O Si O Si O O O O O Si O Hf Hf O Hf O O O O O O Hf O Hf Hf O Hf O Hf O O O O O Hf Hf Hf O O Hf O Hf O O O O Hf Hf O O O Hf O O O Hf O O Hf O O O Hf O O O O O O Hf O Hf O O O Hf O O Hf O O Hf O O Be O O O Be O O In In Be O Be O O Be Be", "tags": "11101001101000111110100100000011100101010110010010110101001111001000111022211212212212111122111211121212112121212212112221222121211121221212122111111111111111111", "positions_angstrom": [[2.474, 5.892, 10.027], [4.759, 3.259, 10.909], [4.389, 0.77, 9.937], [3.048, 6.274, 8.562], [6.655, 4.793, 12.068], [3.704, 4.766, 6.097], [3.866, 1.414, 7.607], [3.669, 2.061, 10.675], [1.132, 10.265, 12.593], [5.513, 8.206, 5.482], [6.561, 0.834, 12.192], [8.765, 9.824, 6.415], [5.03, 0.634, 8.424], [2.208, 0.648, 5.658], [1.618, 9.008, 11.552], [8.793, 6.456, 14.649], [5.646, 7.111, 9.133], [2.553, 0.583, 14.568], [8.272, 1.461, 10.038], [8.962, 6.721, 6.606], [9.629, 8.703, 13.931], [8.94, 5.704, 7.886], [10.147, 10.12, 5.57], [2.685, 6.277, 11.595], [7.987, 1.631, 8.401], [7.657, 6.452, 5.635], [0.04, 3.918, 9.043], [5.44, 9.821, 7.532], [5.764, 9.775, 5.925], [8.961, 4.293, 8.682], [2.97, 1.594, 12.088], [1.915, 1.143, 13.247], [0.366, 1.264, 9.171], [3.611, 1.467, 6.007], [2.461, 5.691, 5.494], [8.201, 5.039, 11.644], [8.666, 0.412, 7.604], [10.117, 2.894, 12.606], [1.766, 6.825, 7.74], [0.551, 10.145, 9.126], [6.324, 6.992, 7.679], [8.271, 4.468, 10.13], [5.256, 4.778, 11.182], [6.371, 1.542, 8.474], [6.106, 6.777, 6.074], [0.744, 2.272, 13.631], [8.414, 3.063, 7.752], [5.112, 5.533, 5.671], [1.769, 9.731, 10.144], [1.471, 6.856, 6.132], [6.491, 8.12, 10.044], [9.793, 9.227, 9.384], [4.819, 0.511, 5.33], [4.11, 5.601, 11.98], [8.879, 8.308, 7.011], [8.793, 10.005, 11.794], [3.632, 4.993, 7.717], [3.628, 3.132, 5.684], [0.209, 8.216, 11.806], [0.428, 2.829, 11.257], [2.606, 6.085, 15.171], [7.088, 10.104, 14.679], [1.202, 9.896, 6.077], [1.726, 8.403, 5.597], [8.021, 0.954, 11.585], [1.096, 9.805, 7.681], [4.09, 7.516, 8.76], [7.354, 10.024, 5.598], [8.839, 1.941, 12.595], [2.481, 2.712, 9.742], [0.861, 2.695, 9.731], [10.402, 6.494, 5.864], [4.603, 9.389, 22.156], [9.86, 9.384, 22.168], [5.75, 0.636, 22.59], [5.802, 0.493, 16.296], [1.35, 7.135, 14.714], [0.824, 2.384, 20.772], [2.798, 7.937, 11.808], [6.076, 5.888, 20.771], [5.746, 4.139, 22.585], [1.72, 9.807, 16.869], [4.599, 5.886, 22.156], [8.606, 2.384, 20.585], [8.538, 9.513, 18.435], [1.941, 0.636, 21.054], [9.418, 8.575, 16.813], [6.214, 3.951, 16.922], [2.433, 4.272, 18.795], [8.945, 5.537, 18.535], [0.827, 9.386, 20.773], [8.601, 5.888, 20.584], [7.716, 5.83, 17.036], [6.997, 9.293, 17.118], [4.643, 7.909, 18.55], [1.936, 7.635, 21.05], [6.235, 7.325, 17.461], [8.545, 2.215, 18.431], [6.28, 7.367, 15.443], [3.31, 0.641, 22.529], [3.155, 2.344, 18.331], [0.503, 7.631, 22.583], [0.522, 4.0, 16.707], [5.746, 7.637, 22.587], [6.543, 4.779, 15.15], [4.155, 9.689, 16.307], [8.564, 0.637, 22.547], [10.305, 6.75, 13.29], [4.601, 2.386, 22.158], [2.06, 7.745, 18.923], [3.349, 5.883, 20.567], [5.158, 5.573, 17.737], [1.937, 4.134, 21.051], [3.355, 9.397, 20.568], [7.38, 4.023, 18.858], [6.081, 9.389, 20.776], [3.365, 6.127, 18.481], [7.717, 7.567, 18.942], [3.306, 4.138, 22.524], [9.858, 2.382, 22.168], [0.821, 5.883, 20.768], [9.29, 4.056, 15.858], [8.561, 7.637, 22.541], [7.191, 4.137, 21.067], [0.503, 4.133, 22.586], [7.164, 2.113, 16.947], [3.354, 2.384, 20.567], [4.488, 3.067, 17.09], [3.307, 7.638, 22.519], [2.018, 0.581, 18.969], [3.391, 9.542, 18.3], [9.393, 4.418, 12.676], [9.855, 5.882, 22.167], [1.459, 2.17, 17.155], [8.56, 4.136, 22.541], [8.61, 9.394, 20.586], [8.092, 8.453, 15.196], [0.507, 0.633, 22.588], [10.619, 5.973, 17.523], [7.196, 0.638, 21.071], [7.449, 0.592, 19.03], [6.08, 2.386, 20.777], [7.191, 7.637, 21.068], [4.076, 6.048, 14.595], [9.864, 0.618, 18.053], [2.802, 10.174, 15.7], [5.574, 5.612, 9.817], [1.856, 4.677, 15.421], [8.682, 6.6, 11.728], [10.009, 9.506, 12.667], [4.509, 0.726, 18.251], [5.417, 1.392, 14.7], [8.438, 8.34, 10.511], [0.869, 7.827, 16.773], [8.201, 5.219, 15.45], [1.416, 5.789, 12.459], [0.959, 0.692, 17.689], [2.755, 6.756, 16.686], [9.932, 3.733, 18.526], [5.586, 6.029, 14.853], [6.332, 0.655, 13.695]]}, "run_times": ["melt and quench of 2 cells with the learned potential PET-MAD, 64 runs (161 atoms): 4,097 to 6,039 s each on 4 vCPUs (AMD EPYC).", "r²SCAN relaxation, 128 runs (161 atoms): 120 to 942 s each on 16 vCPUs (AMD EPYC, Intel Xeon).", "HSE06 single point, 4 runs (161 atoms): 430 to 622 s each on 16 vCPUs (AMD EPYC)."]}